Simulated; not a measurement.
{"formula": "Y2Br3", "space_group": "C2/m", "property": "orbital make-up of the electronic states", "method": {"name": "r²SCAN+rVV10, with Löwdin's projections of the states", "program": "our DFT code", "known_error": "In our tests on 61 crystals, our DFT code and VASP agreed within 0.05 eV on a centre and 1 point on a share nine times in ten, but another choice of orbitals often changes a share by 10 to 60% of itself, and typically moves a centre by 0.1 eV, or by 0.3 for an early metal's d and 0.7 for a metal's p."}, "notes": ["Our DFT code projects the states on free atoms' orbitals, made orthogonal by Löwdin's method, and our own script averages over energy, so counts and shares are approximate.", "A shell's centre is the mean energy of the middle 80% of its filled states, over all its element's atoms, and its marks are the means around their 10% and 90% points. Its count includes its share of the bonds, so a formally empty shell has one too.", "Energies are from the valence-band top, and states are counted down to −17 eV. A shell may have gaps between its marks, so its centre is a mean and needn't be a level. Weight in a distant band can pull a mark far out, and the centre too.", "The shares of the highest filled and the lowest empty state are means over any states that are degenerate with them. Those within 0.3 eV can differ, since a flatter band nearby can outweigh that state.", "The rest of the states lies in shells that aren't named, such as most elements' outer s, or in no orbital, as between the atoms. Most metals' empty p shells aren't projected on, so their neighbours' counts and shares take in part of that weight.", "The d shell of Y is wide enough to take in part of the neighbours' states, so its weight in the filled states can be too high.", "These states are calculated without spin–orbit coupling, which would split Br 4p."], "caution": "The crystal's structure or ground state is in some doubt; see the notes after the results.", "values": {"filled_shells": {"Y 4d": {"electrons_per_atom": 1.8, "centre_eV": -2.4, "lower_mark_eV": -7.3, "upper_mark_eV": -0.1}, "Br 4p": {"electrons_per_atom": 5.3, "centre_eV": -4.99, "lower_mark_eV": -6.3, "upper_mark_eV": -3.8}}, "shares_within_0.3_eV_of_the_valence_band_top_percent": {"Y 4d": 81, "Br 4p": 7, "the rest": 13}, "shares_within_0.3_eV_of_the_conduction_band_bottom_percent": {"Y 4d": 86, "Br 4p": 6, "the rest": 9}, "shares_of_the_highest_filled_state_percent": {"Y 4d": 85, "Br 4p": 4, "the rest": 11}, "shares_of_the_lowest_empty_state_percent": {"Y 4d": 85, "Br 4p": 3, "the rest": 12}}, "structure": {"cell": {"a": 16.248, "b": 3.907, "c": 10.637, "beta": 119.17}, "sites": [["Y", "4i", 0.0822, 0, 0.4519], ["Y", "4i", 0.3657, 0, 0.2126], ["Br", "4i", 0.1589, 0, 0.0111], ["Br", "4i", 0.2731, 0, 0.3814], ["Br", "4i", 0.4527, 0, 0.7692]], "relaxed_in": "r²SCAN+rVV10", "starting_structure": "a calculated one from the Materials Project"}, "ground_state": {"method": "r²SCAN+rVV10", "program": "our DFT code", "energy_above_hull_meV_per_atom": 0, "magnetic_order": "none"}, "notes_on_the_results": {"notes": ["The remaining notes are on the crystal's structure and ground state.", "At its size, the gap in r²SCAN+rVV10 is typically 20 to 40% too narrow, by our tests, and can be under half the real one."]}, "run_times": {"this_property": ["Our DFT code, r²SCAN+rVV10 single point with density of states (10 atoms, 8×8×8 k-mesh, 15×15×15 k-mesh for the density of states): 2.7 min on 16 vCPUs (Intel Xeon)."]}}